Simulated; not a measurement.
{"formula": "LiBiBr4", "space_group": "C2/m", "property": "Bader charges", "method": {"name": "r²SCAN+rVV10, with Bader's analysis of the density", "program": "our DFT code", "known_error": "In our tests on over 100 crystals, our DFT code's and VASP's mean charges of an element differed by 0.01 e in the median, and by about 0.3 e at most, in perchlorates, where our DFT code's match a calculation with all the electrons."}, "notes": ["Sites are numbered by element in the order of the structure's list, and are given only where an element's atoms differ by 0.05 e or more.", "A Bader charge is not an oxidation state: in a salt it's usually smaller, and in an alloy it also counts how the atoms share the space.", "Our own script averages the atoms' charges, and gives any maximum of the density on a bond between two like atoms of a non-metal or metalloid to those atoms.", "The values leave out spin–orbit coupling.", "The remaining notes are on the crystal's structure and ground state.", "Without spin–orbit coupling, the gap in r²SCAN+rVV10 of a compound of Pb, Bi or Po can be far wider than the real one, as it is in PbTe and Bi₂Te₃.", "With spin–orbit coupling a gap in r²SCAN+rVV10 is usually too narrow, so it needn't be nearer the real one than the gap without."], "structure": {"cell": {"a": 14.444, "b": 4.063, "c": 6.964, "beta": 118.73}, "sites": [["Li", "2a", 0, 0, 0], ["Bi", "2d", 0, 0.5, 0.5], ["Br", "4i", 0.1321, 0, 0.8047], ["Br", "4i", 0.3809, 0, 0.7241]], "relaxed_in": "r²SCAN+rVV10", "starting_structure": "a calculated one from the Alexandria database"}, "values": {"mean_charges_e": {"Li": 0.91, "Bi": 1.5, "Br": -0.6}, "charges_of_unlike_sites_e": {"Br1": -0.54, "Br2": -0.67}, "mean_basin_volumes_Å3": {"Li": 4.0, "Bi": 21.7, "Br": 38.2}}, "ground_state": {"method": "r²SCAN+rVV10", "program": "our DFT code", "energy_above_hull_meV_per_atom": 17, "magnetic_order": "none"}, "run_times": {"this_property": ["Our DFT code, r²SCAN+rVV10 single point with Bader charges (6 atoms, 243 k-points): 24 s on 4 vCPUs (Intel Xeon)."]}}